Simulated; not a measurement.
{"formula": "Ta5Al3C", "space_group": "P6_3/mcm", "property": "electron–phonon coupling and superconductivity", "method": {"name": "Harmonic phonons and their coupling to the electrons by linear response in PBEsol, with spin–orbit coupling, and then the isotropic Eliashberg equations, with an assumed μ* of 0.13, the conventional value (arXiv:cond-mat/9604124), which we take at the phonons' root mean square energy", "program": "dft", "known_error": "In our tests on 11 heavy superconductors it gave 0.4 to 3.4 times the measured transition temperatures, and typically 0.8 times."}, "notes": ["The mesh of phonons stands for a supercell 15 Å wide. The electrons' smearing of 0.4 eV, with which the phonons were calculated, can hide a weak charge-density wave. For the sums over the Fermi surface, the phonons and their coupling were interpolated onto a much denser mesh.", "The anisotropic transition temperature is from equations that let the gap vary over the Fermi surface, and follow the density of states away from the Fermi level.", "With an eighth of the points on the mesh for the Fermi surface, λ comes out within 1%. The full mesh's density of states is within 3% of the converged one. The phonons' own mesh wasn't refined. At q = (0, 0, 0.5) and q = (0.5, 0, 0.5) in the reciprocal axes of the cell that is given, where a distortion would double the primitive cell, the phonons are merely interpolated, so an instability there could be missed.", "A transition temperature of zero means that none was found down to 0.1 K.", "It's in PBEsol since we don't run r²SCAN's linear response with spin–orbit coupling."], "caution": "Some of these results are doubtful; see the notes after them.", "structure": {"cell": {"a": 7.762, "c": 5.315}, "sites": [["Ta", "4d", "1/3", "2/3", 0], ["Ta", "6g", 0.2323, 0, 0.25], ["Al", "6g", 0.5914, 0, 0.25], ["C", "2b", 0, 0, 0]], "relaxed_in": "r²SCAN", "starting_structure": "a calculated one from the Materials Project"}, "values": {"electron_phonon_coupling_lambda": 0.35, "lambda_by_the_element_that_moves": {"Ta": 0.28, "Al": 0.04, "C": 0.03}, "three_lowest_branches_share_of_lambda_percent": 12, "most_strongly_coupled_share_of_the_zone_that_gives_half_of_lambda_percent": 42, "superconducting_temperature_K": 0.0, "superconducting_temperature_at_other_mu_star_K": {"0.10": 0.29, "0.16": 0}, "superconducting_temperature_anisotropic_K": 0.13, "sommerfeld_coefficient_with_phonon_enhancement_mJ_per_K2_per_mol_of_formula_units": 11, "states_of_both_spins_at_fermi_level_per_eV_per_atom": 0.38, "plasma_energy_eV": 2.3, "root_mean_square_fermi_speed_1e6_m_per_s": 0.29, "coupling_weighted_logarithmic_mean_phonon_energy_meV": 17, "coupling_weighted_root_mean_square_phonon_energy_meV": 26, "lambda_times_mean_square_phonon_energy_meV2": 230, "phonon_energy_below_which_half_of_lambda_lies_meV": 14, "highest_phonon_energy_meV": 90}, "ground_state": {"method": "r²SCAN", "program": "dft", "energy_above_hull_meV_per_atom": 42, "magnetic_order": "none"}, "notes_on_the_results": {"notes": ["The values aren't for the structure given, but for the one to which it relaxes again in PBEsol without spin–orbit coupling, where its volume is 1.2% smaller."]}, "run_times": {"this_property": ["PBEsol single point, 2 runs (18 atoms): 7 s (45 k-points) and 19 s (490 k-points) on 4 vCPUs (Intel Xeon).", "PBEsol relaxation (18 atoms, 175 k-points, 5 steps): 6 s on 16 vCPUs (Intel Xeon).", "PBEsol+SOC DFPT electron–phonon coupling with its ground state, Boltzmann resistivity and Eliashberg equations (18 atoms, 96 k-points, 12-point q-mesh, 2,592-point fine k- and q-mesh): 73 min on 60 vCPUs (Intel Xeon).", "Together these used 73 vCPU-hours."]}}